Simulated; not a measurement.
{"formula": "K6CoS4", "space_group": "P6_3mc", "property": "relaxed structure and formation energy", "method": {"name": "r²SCAN+rVV10", "program": "dft", "known_error": "On compounds with a large volume per atom in our tests, it missed measured formation enthalpies by 0.06 eV per atom and volumes by 1.7% on average. Its competing phases and elements may have used one too. Put on one zero, their energies agreed within 0.13 meV per atom in nine of ten, but about one magnetic run in fifty ended in another state."}, "notes": ["A learned potential took the relaxation's first steps, and DFT finished it. No distortion of lower symmetry was looked for, except any that an order of spins or orbitals brings, so the crystal may be unstable against one.", "The hull is built from a list of measured and predicted phases of these elements, in the same method. Most of those were relaxed by a learned potential and then loosely by DFT, which in a few left the potential's cell as it was.", "In our tests the cohesive energies of 22 transition metals missed by 0.4 eV per atom on average, and a compound carries its elements' errors in proportion.", "A label such as K1 counts that element's sites, in the structure's order.", "Our list of phases has no other structure of this formula, so none was compared.", "Without a U, the gap in r²SCAN+rVV10 of a compound with moments on an open d shell can be several times too narrow.", "r²SCAN+rVV10 can choose the wrong magnetic order, or give one to a crystal that really has none."], "values": {"formation_energy_eV_per_atom": -1.183, "energy_above_hull_meV_per_atom": 0, "cohesive_energy_eV_per_atom": 3.26, "band_gap_eV": 1.56, "gap_is_direct": false, "least_direct_gap_eV": 1.57, "density_g_per_cm3": 2.27, "volume_Å3_per_atom": 28.03, "magnetic_order": "antiferromagnetic", "kind_of_order_is_decided_in_this_method": true, "net_moment_μB_per_formula_unit": 0.0, "dimensions_of_bonding": 3, "is_polar": true, "nearest_neighbours_Å": {"Co–S": 2.36, "K–S": 3.1}, "neighbours": {"K1": "4 S (1 at 3.10, 2 at 3.11 and 1 at 3.14 Å) [KS₄, with angles of 76, 104, 109 and 137°]", "K2": "6 S at 3.16 to 3.60 Å, 1 Co at 3.39 Å and 2 K at 3.49 Å [KS₆ octahedron, uneven bonds, angles 67 to 102°]", "Co": "4 S (1 at 2.36 and 3 at 2.37 Å) [CoS₄ tetrahedron]", "S1": "1 Co at 2.36 Å and 9 K (3 at 3.14, 3 at 3.26 and 3 at 3.60 Å)", "S2": "1 Co at 2.37 Å and 7 K at 3.10 to 3.32 Å"}, "lowest_mixture_of_other_formulas": [{"formula": "K2S", "space_group": "Fm-3m", "share_of_atoms": 0.545, "formation_energy_eV_per_atom": -1.27, "structure_is_from": "the Materials Project"}, {"formula": "K2CoS2", "space_group": "Ibam", "share_of_atoms": 0.455, "formation_energy_eV_per_atom": -1.057, "structure_is_from": "the Materials Project"}], "energy_above_that_mixture_meV_per_atom": -10}, "structure": {"cell": {"a": 9.71, "c": 7.552}, "sites": [["K", "6c", 0.1467, 0.8533, 0], ["K", "6c", 0.472, 0.528, 0.3195], ["Co", "2b", "1/3", "2/3", 0.7046], ["S", "2b", "1/3", "2/3", 0.0177], ["S", "6c", 0.1992, 0.8008, 0.6071]], "relaxed_in": "r²SCAN+rVV10", "before_relaxation": {"source": "a calculated one from the Materials Project", "space_group": "P6_3mc", "cell": {"a": 9.808, "c": 7.717}, "sites": [["K", "6c", 0.1466, 0.8534, 0], ["K", "6c", 0.4707, 0.5293, 0.324], ["Co", "2b", "1/3", "2/3", 0.7103], ["S", "2b", "1/3", "2/3", 0.0171], ["S", "6c", 0.2004, 0.7996, 0.6137]]}}, "notes_on_the_results": {"notes": ["The formation energy is relative to bcc K, ferromagnetic fcc Co (lower in r²SCAN+rVV10 than its usual form) and orthorhombic S₈.", "The relaxed crystal is itself among the listed phases, one from the Materials Project, and the Materials Project or the COD lists a sample in its space group.", "The band gap is indirect, from M to Γ. The least direct gap lies at Γ."]}, "run_times": {"relaxation_and_ground_state": ["r²SCAN+rVV10 single point, 3 runs (22 atoms, 3×3×3 k-mesh): from 24 s (light settings) to 56 s (spin-polarised) on 4 vCPUs (AMD EPYC), summing to 2.0 min.", "r²SCAN+rVV10 single point, 8 runs (spin-polarised): from 12 s (22 atoms, 3×3×3 k-mesh, light settings) to 42 s (44 atoms, 32 k-points, light settings) on 16 vCPUs (AMD EPYC), summing to 3.2 min.", "r²SCAN+rVV10 relaxation (22 atoms, 3×3×3 k-mesh, spin-polarised, 4 steps): 18 s on 16 vCPUs (AMD EPYC).", "r²SCAN+rVV10 single point with band energies, 2 runs (22 atoms, 80 k-points, spin-polarised): 42 s (bands at 26 k-points) and 54 s (bands at 50 k-points) on 16 vCPUs (AMD EPYC).", "Together these used 89 vCPU-minutes."]}}